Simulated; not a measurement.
{"formula": "C7H8N2O3", "space_group": "Pnma", "property": "effective masses", "method": {"name": "r²SCAN+rVV10 without spin–orbit coupling or phonons, as the bare bands' conductivity masses, averaged over each edge's carriers at 300 K", "program": "The DFT code and BoltzTraP2 26.3.1"}, "notes": ["A carrier's mass is the harmonic mean over directions.", "The distance to the next band is the least at one k-point, among the states within 0.1 eV of the edge.", "Coordinates of k are in the reciprocal axes of the conventional cell."], "caution": "The crystal's structure or ground state is in some doubt; see the notes after the results.", "values": {"electron_mass_mₑ": 16, "electron_masses_by_direction_mₑ": {"along a": 12, "along c": 14, "along b": 25}, "electron_density_of_states_mass_mₑ": 15, "effective_density_of_conduction_states_at_300_K_per_cm3": 1.5e+21, "conduction_bottom_at": "zone-boundary point k = (0, 0.5, 0.5)", "distance_to_the_next_conduction_band_eV": 0.0, "hole_mass_mₑ": 3.5, "hole_masses_by_direction_mₑ": {"along a": 2.5, "along b": 3.2, "along c": 7.1}, "hole_density_of_states_mass_mₑ": 3.2, "effective_density_of_valence_states_at_300_K_per_cm3": 1.5e+20, "valence_top_at": "Γ", "distance_to_the_next_valence_band_eV": 0.0}, "structure": {"cell": {"a": 15.892, "b": 6.192, "c": 7.07}, "sites": [["C", "4c", 0.0049, 0.25, 0.0988], ["C", "4c", 0.0138, 0.25, 0.2983], ["C", "4c", 0.2679, 0.25, 0.654], ["C", "4c", 0.3535, 0.25, 0.3805], ["C", "4c", 0.3604, 0.25, 0.1812], ["C", "4c", 0.4252, 0.25, 0.4883], ["C", "4c", 0.4377, 0.25, 0.0963], ["H", "4c", 0.0867, 0.25, 0.5343], ["H", "4c", 0.1423, 0.25, 0.3208], ["H", "4c", 0.2014, 0.25, 0.6887], ["H", "4c", 0.3033, 0.25, 0.097], ["H", "4c", 0.4233, 0.25, 0.6405], ["H", "4c", 0.443, 0.25, 0.9435], ["H", "8d", 0.2026, 0.6051, 0.213], ["O", "4c", 0.0634, 0.25, 0.804], ["O", "4c", 0.148, 0.25, 0.0454], ["O", "4c", 0.2743, 0.25, 0.4524], ["N", "4c", 0.0755, 0.25, 0.9778], ["N", "4c", 0.0873, 0.25, 0.3915]], "relaxed_in": "r²SCAN+rVV10", "starting_structure": "a measured one from the Crystallography Open Database"}, "ground_state": {"method": "r²SCAN+rVV10", "program": "dft", "energy_above_hull_meV_per_atom": 372, "magnetic_order": "none"}, "notes_on_the_results": {"notes": ["Two bands meet at the conduction bottom, to within 5 meV.", "The remaining notes are on the crystal's structure and ground state.", "In our tests on crystals of molecules, so narrow a gap in r²SCAN+rVV10 was typically 25 to 40% narrower than HSE06's, which may itself be too narrow."], "on_the_method": {"known_error": "We have no test on crystals of molecules or on bands as narrow as its electrons' and holes', whose masses depend strongly on the functional, and whose real carriers often hop as small polarons."}}, "run_times": {"this_property": ["r²SCAN+rVV10 single point with band energies, 7 runs (80 atoms, 18 k-points): from 8 s (bands at 2 k-points) to 1.8 min (bands at 320 k-points) on 16 vCPUs, summing to 5.2 min.", "BoltzTraP2, band interpolation and Boltzmann transport (80 atoms, 8 bands, 230 irreducible k-points): 7 s on 4 vCPUs (Intel Xeon).", "Together these used 83 vCPU-minutes."]}}